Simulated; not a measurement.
{"formula": "KBa3TaO6", "space_group": "R-3c", "property": "spin–orbit splittings at the band edges", "method": {"name": "r²SCAN with spin–orbit coupling", "program": "dft", "known_error": "In our tests on 11 semiconductors with no atom heavier than tellurium, r²SCAN's split-off energies were typically 5% under the measured ones (in Carrier and Wei, arXiv:cond-mat/0403409), while its gaps are usually too narrow, and its spin splittings have had only one test against measurement (Sakano et al., arXiv:1205.3005)."}, "notes": ["The bands, and so the gap, were made self-consistent with spin–orbit coupling, with no atom moved.", "The crystal has an inversion, which with time reversal keeps every level twofold, so no band's spins are split.", "Coordinates of k are in the reciprocal axes of the conventional cell.", "The remaining notes are on the crystal's structure and ground state.", "In a wide-gap oxide of Ti, V, Nb, Ta, Mo or W, the gap in r²SCAN is typically 0 to 15% below the measured edge of absorption, by our tests."], "structure": {"cell": {"a": 10.204, "c": 12.735}, "sites": [["K", "6a", 0, 0, 0.25], ["Ba", "18e", 0.3535, 0, 0.25], ["Ta", "6b", 0, 0, 0], ["O", "36f", 0.0209, 0.1721, 0.4097]], "relaxed_in": "r²SCAN", "starting_structure": "a guess, made by putting other elements into another crystal's structure, and relaxing or resizing it with learned potentials"}, "values": {"r²SCAN_gap_without_the_coupling_eV": 3.99, "r²SCAN_gap_with_the_coupling_eV": 3.96, "valence_top_at": "near k = (0, 0, 0.38)", "conduction_bottom_at": "zone-boundary point k = (0, 0.5, 1)", "valence_spin_splitting_meV": 0, "valence_spin_splitting_coefficient_α_eV_Å": 0, "conduction_spin_splitting_meV": 0, "conduction_spin_splitting_coefficient_α_eV_Å": 0}, "ground_state": {"method": "r²SCAN", "program": "dft", "energy_above_hull_meV_per_atom": 0, "magnetic_order": "none"}, "notes_on_the_results": {"notes": ["Without the coupling, neither edge is a threefold level that lies clear of the other bands, so no split-off energy is given."]}, "run_times": {"this_property": ["r²SCAN+SOC single point with band energies (22 atoms, 32 k-points, with a search for the band edges over many further k-points): 17 s on 16 vCPUs (AMD EPYC)."]}}